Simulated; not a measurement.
{"material": "P-62m Yb₃Si₅(10-10) on P6₄22 TaSi₂(0001)", "family": "joints between two conductors", "design": {"substrate": "TaSi2", "film": "Yb3Si5", "fit": 1}, "method": "One abrupt interface between two stoichiometric slabs in vacuum, at 0 K, with the film strained to the substrate. Indices are on the axes of each space group's standard setting. Each crystal was relaxed beforehand in r²SCAN+rVV10 in VASP. The learned potential PET-MAD ranked its faces and endings, and with D3 chose the arrangement, and but for magnetic metals and some other magnets set the film's thinning and inner displacements and each slab's far face, which DFT holds as they are. r²SCAN+rVV10 in our DFT code (PAW, 480 eV, dipole correction) relaxed up to 6 Å on each side of the interface, and the same atoms of each slab alone, for up to three pairs of endings. The values are those of the pair with the highest work of separation less the cost of its two cuts, which is the potential's less what the bare slabs gain in DFT.", "check_against_measurements": {"summary": "The works were compared with published values for 30 pairs. The 6 pairs of solid elements, whose values rest on estimated surface energies, were 0.27 J/m² off (root mean square), but the 24 of a metal on a carbide, nitride or boride, mostly measured as liquid drops and then raised by 28% (the median by which the solid metals' calculated surface energies exceed their liquids' measured surface tensions), were 1.3 J/m² too high on average, and their differences hardly beat predicting none (1.15 against 1.26 J/m²). The work functions of 41 faces, nearly all of elements, were 0.31 eV off, and 0.11 eV too low on average. Works between other compounds, and the distance, are unchecked. About a fifth of the library was added after this comparison: most of its magnets, ordered alloys and semimetals, every crystal of over 24 atoms, and those with Pr, Nd or a noble gas.", "properties": {"work of separation": {"bar": "missed, with an error in a change of 1.18 J/m², against a bar of 0.45 and 1.44 for predicting no change", "least_change_taken_as_resolved": "1.45 J/m²"}, "contact potential": {"bar": "missed, with an error in a change of 0.41 eV, against a bar of 0.30 and 0.82 for predicting no change", "least_change_taken_as_resolved": "0.45 eV"}}}, "warnings": ["Nothing tests how far the two crystals would react in time, or whether this interface could be grown. Other faces, endings or oxygen contents can give very different values."], "caution": "Some of these results are doubtful; see the notes after them.", "substrate": {"formula": "TaSi2", "space_group": "P6_422", "lattice_lengths_A": [4.767, 4.767, 6.553], "face": "(0001)", "cells_in_the_ending": 1, "outer_planes_before_relaxing": "TaSi₂, TaSi₂ at 2.2 Å", "on_the_relaxed_bare_face": "each element's outermost atom lies at a depth of 0.0 Å for Si and 0.2 Å for Ta", "bare_work_function_eV": 4.32}, "film": {"formula": "Yb3Si5", "space_group": "P-62m", "lattice_lengths_A": [6.852, 6.852, 4.198], "face": "(10-10)", "cells_in_the_ending": 1, "outer_planes_before_relaxing": "YbSi₂, YbSi₂ at 2.1 Å", "on_the_relaxed_bare_face": "each element's outermost atom lies at a depth of 0.0 Å for Si and 0.2 Å for Yb", "note": "The lattice lengths are the unstrained crystal's, and the bare levels the strained film's.", "bare_work_function_eV": 4.2}, "fit": "2 cells of Yb₃Si₅(10-10) on 3 of TaSi₂(0001), with [1-213] along [1-100], in 59.0 Å² and 86 atoms; the film is strained by +4.4% and −1.6% in the plane and −0.1% along its normal", "values": {"work_of_separation_J_per_m2": 2.96, "shortest_distance_across_A": 2.43, "contact_potential_eV": -0.11}, "standard_errors": {}, "definitions": {"work_of_separation_J_per_m2": "The energy to part the interface into two relaxed slabs, with the film still strained.", "shortest_distance_across_A": "The shortest distance between an atom of the substrate and one of the film.", "contact_potential_eV": "The film's work function less the substrate's, on the bare faces that join."}, "search": ["the learned potential PET-MAD, with D3's dispersion, relaxed 96 placings of 2 pairs of endings, and has a work of separation of 2.51 J/m² for this one", "TaSi₂ ends, before relaxing and in one cell of its face, in TaSi₂, TaSi₂ at 2.2 Å", "Yb₃Si₅ ends, before relaxing and in one cell of its face, in YbSi₂, YbSi₂ at 2.1 Å", "the potential has no spin, and was given Ca in place of Yb"], "other_endings": ["in the same DFT with Yb₃Si₅ ending in YbSi, YbSi₂ at 2.0 Å, which ranks 0.57 J/m² behind: contact potential −0.81 eV and work of separation 2.38 J/m², with a bare work function of 3.50 eV for Yb₃Si₅ and Si–Si nearest across (its joined cell's furthest atom, of Si, moved 0.62 Å)"], "bonding": "shortest distance across 2.43 Å (Si–Si, the film's atom first); contacts within 1.17 times their covalent radii and 0.7 Å of both atoms' shortest: Si–Si 6.8 per nm² at 2.43–2.49 Å, Si–Ta 6.8 per nm² at 2.55–2.62 Å, Yb–Si 6.8 per nm² at 2.83–2.85 Å", "structure": {"cell_A": [[0.0, 8.257, 0.0], [-7.151, -4.129, 0.0], [0.0, 0.0, 38.4]], "symbols": "Ta Si Si Ta Si Si Ta Si Si Ta Si Si Ta Si Si Ta Si Si Ta Si Si Ta Si Si Ta Si Si Ta Si Si Ta Si Si Ta Si Si Ta Si Si Ta Si Si Ta Si Si Ta Si Si Ta Si Si Ta Si Si Yb Si Si Si Yb Yb Si Si Yb Si Si Si Yb Yb Si Si Yb Si Si Si Yb Yb Si Si Yb Si Si Si Yb Yb Si Si", "substrate_atoms": 54, "positions_from_the_learned_potential_A": [[-3.57, 2.06, 7.68], [-6.0, 3.4, 7.57], [-1.16, 0.73, 7.57], [-2.38, 0.0, 9.77], [-2.38, 2.82, 9.78], [-4.77, 1.31, 9.78], [-1.19, 2.06, 11.94], [-3.52, 3.47, 11.94], [-3.63, 0.67, 11.95], [-3.57, 2.07, 14.12], [-6.03, 3.47, 14.11], [-1.15, 0.65, 14.12], [-2.38, 0.0, 16.32], [-2.36, 2.8, 16.29], [-4.76, 1.31, 16.29], [-1.16, 2.11, 18.46], [-3.55, 3.43, 18.39], [-3.63, 0.68, 18.56], [-5.96, -2.06, 7.68], [-1.23, 3.4, 7.57], [-3.54, 4.86, 7.57], [-4.77, 4.13, 9.77], [-4.76, -1.31, 9.78], [-0.0, 1.31, 9.78], [-3.58, 6.19, 11.94], [-5.91, -0.66, 11.94], [-6.01, -3.46, 11.95], [-5.96, -2.07, 14.12], [-1.24, 3.48, 14.12], [-3.51, 4.79, 14.11], [-4.77, 4.11, 16.23], [-4.77, -1.31, 16.29], [-0.02, 1.32, 16.29], [-3.59, 6.17, 18.45], [-5.91, -0.71, 18.5], [-5.97, -3.41, 18.39], [-1.19, 6.19, 7.68], [-3.61, -0.73, 7.57], [-5.93, 0.73, 7.57], [-0.0, 4.13, 9.77], [-7.15, 2.82, 9.78], [-2.38, 5.44, 9.78], [-5.96, 2.06, 11.94], [-1.14, 7.59, 11.94], [-1.24, 4.79, 11.95], [-1.19, 6.19, 14.12], [-3.63, -0.65, 14.13], [-5.9, 0.66, 14.12], [-7.15, 0.0, 16.28], [-0.01, 6.94, 16.29], [-2.38, 5.43, 16.29], [-5.95, 2.07, 18.41], [-1.16, 7.52, 18.55], [-1.23, 4.86, 18.5], [-1.6, 5.45, 30.69], [-5.89, 2.15, 30.83], [-0.41, 3.39, 28.79], [-6.37, 1.33, 28.75], [-6.98, -3.87, 28.93], [-1.63, 5.42, 26.7], [-1.06, 2.27, 26.81], [-5.81, 2.3, 26.68], [-7.03, -3.93, 24.79], [-0.45, 3.31, 24.79], [-5.85, 2.22, 22.91], [-4.64, 4.34, 22.79], [-1.62, 5.41, 22.88], [-6.96, -3.94, 21.0], [-6.41, 1.27, 20.79], [-0.47, 3.29, 20.7], [-5.18, -0.75, 30.69], [-2.32, 0.09, 30.83], [-3.99, 5.45, 28.79], [-2.8, -0.74, 28.75], [-3.41, 2.32, 28.93], [-5.2, -0.77, 26.7], [-4.64, 4.33, 26.81], [-2.23, 0.23, 26.68], [-3.44, 2.26, 24.79], [-4.02, 5.39, 24.81], [-2.26, 0.17, 22.76], [-1.06, 2.26, 22.78], [-5.2, -0.78, 22.87], [-3.48, 2.31, 21.01], [-2.71, -0.59, 20.53], [-3.94, 5.52, 20.88]], "relaxed_positions_A": [[-3.57, 2.06, 7.68], [-6.0, 3.4, 7.57], [-1.16, 0.73, 7.57], [-2.38, 0.0, 9.77], [-2.38, 2.82, 9.78], [-4.77, 1.31, 9.78], [-1.19, 2.06, 11.94], [-3.52, 3.47, 11.94], [-3.63, 0.67, 11.95], [-3.57, 2.07, 14.13], [-6.01, 3.48, 14.14], [-1.12, 0.66, 14.14], [-2.37, 0.02, 16.34], [-2.36, 2.83, 16.32], [-4.78, 1.33, 16.31], [-1.17, 2.08, 18.48], [-3.5, 3.46, 18.59], [-3.64, 0.74, 18.56], [-5.96, -2.06, 7.68], [-1.23, 3.4, 7.57], [-3.54, 4.86, 7.57], [-4.77, 4.13, 9.77], [-4.76, -1.31, 9.78], [-0.0, 1.31, 9.78], [-3.58, 6.19, 11.94], [-5.91, -0.66, 11.94], [-6.01, -3.46, 11.95], [-5.95, -2.06, 14.12], [-1.25, 3.47, 14.13], [-3.52, 4.79, 14.14], [-4.76, 4.12, 16.35], [-4.75, -1.28, 16.31], [-0.0, 1.33, 16.32], [-3.55, 6.24, 18.47], [-5.92, -0.69, 18.55], [-5.94, -3.33, 18.6], [-1.19, 6.19, 7.68], [-3.61, -0.73, 7.57], [-5.93, 0.73, 7.57], [-0.0, 4.13, 9.77], [-7.15, 2.82, 9.78], [-2.38, 5.44, 9.78], [-5.96, 2.06, 11.94], [-1.14, 7.59, 11.94], [-1.24, 4.79, 11.95], [-1.19, 6.2, 14.13], [-3.62, -0.65, 14.14], [-5.89, 0.66, 14.13], [-7.14, 0.01, 16.31], [0.03, 6.95, 16.3], [-2.38, 5.43, 16.31], [-5.96, 2.08, 18.46], [-1.14, 7.5, 18.56], [-1.2, 4.87, 18.54], [-1.67, 5.35, 30.42], [-5.96, 2.06, 30.56], [-0.48, 3.29, 28.52], [-6.44, 1.23, 28.49], [-7.05, -3.97, 28.67], [-1.69, 5.32, 26.43], [-1.13, 2.17, 26.55], [-5.87, 2.2, 26.42], [-7.03, -3.93, 24.66], [-0.44, 3.35, 24.6], [-5.99, 1.96, 23.02], [-4.78, 4.1, 22.7], [-1.83, 5.23, 22.58], [-7.11, -4.14, 21.05], [-6.46, 1.11, 20.79], [-0.61, 3.19, 20.71], [-5.25, -0.84, 30.42], [-2.38, -0.01, 30.56], [-4.05, 5.36, 28.52], [-2.86, -0.84, 28.49], [-3.48, 2.23, 28.67], [-5.27, -0.87, 26.43], [-4.7, 4.23, 26.55], [-2.3, 0.13, 26.42], [-3.45, 2.26, 24.66], [-4.05, 5.36, 24.57], [-2.38, -0.02, 22.75], [-1.16, 2.11, 22.75], [-5.27, -1.04, 22.56], [-3.59, 2.09, 21.06], [-2.68, -0.5, 20.43], [-4.32, 4.83, 20.49]], "largest_force_eV_per_A": 0.037}, "notes_on_the_results": {"warnings": ["The crystals have begun to react or mix, and the values include that. These atoms have lost at least half of their shortest bonds to their own crystal, and are bonded to the other: 2 Si of Yb₃Si₅ (from Si to Si)."]}, "run_times": ["structure search with the learned potential PET-MAD and D3 (86 atoms): 197 s on 16 vCPUs (AMD EPYC).", "r²SCAN+rVV10 relaxation of a slab in our DFT code, 4 runs (32 to 86 atoms): 262 to 806 s each on 16 vCPUs (Intel Xeon).", "r²SCAN+rVV10 single point of a slab in our DFT code, 4 runs (32 to 86 atoms): 171 to 1,393 s each on 16 vCPUs (Intel Xeon).", "r²SCAN+rVV10 relaxation of a slab in our DFT code (54 atoms): 140 s on 16 vCPUs (Intel Xeon).", "r²SCAN+rVV10 single point of a slab in our DFT code (54 atoms): 62 s on 16 vCPUs (Intel Xeon)."]}